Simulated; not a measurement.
{"formula": "Ba2Nb6O15(TeO3)2", "space_group": "C2/m", "property": "Bader charges", "method": {"name": "r²SCAN, with Bader's analysis of the density", "program": "our DFT code", "known_error": "In our tests on over 100 crystals, our DFT code's and VASP's mean charges of an element differed by 0.01 e in the median, and by about 0.3 e at most, in perchlorates, where our DFT code's match a calculation with all the electrons."}, "notes": ["Sites are numbered by element in the order of the structure's list, and are given only where an element's atoms differ by 0.05 e or more.", "A Bader charge is not an oxidation state: in a salt it's usually smaller, and in an alloy it also counts how the atoms share the space.", "Our own script averages the atoms' charges, and gives any maximum of the density on a bond between two like atoms of a non-metal or metalloid to those atoms.", "The values leave out spin–orbit coupling.", "The remaining notes are on the crystal's structure and ground state.", "The gap in r²SCAN is typically 20 to 30% too narrow, by our tests."], "structure": {"cell": {"a": 16.757, "b": 5.705, "c": 9.645, "beta": 96.78}, "sites": [["Ba", "4i", 0.1393, 0, 0.5285], ["Nb", "4i", 0.0982, 0, 0.9155], ["Nb", "4i", 0.3234, 0, 0.8308], ["Nb", "4i", 0.4808, 0, 0.3369], ["Te", "4i", 0.2746, 0, 0.2493], ["O", "2a", 0, 0, 0], ["O", "4h", 0, 0.2788, 0.5], ["O", "4i", 0.2095, 0, 0.8496], ["O", "4i", 0.358, 0, 0.3975], ["O", "4i", 0.4183, 0, 0.7209], ["O", "8j", 0.0659, 0.2408, 0.7788], ["O", "8j", 0.145, 0.2489, 0.0535], ["O", "8j", 0.2183, 0.2407, 0.331]], "relaxed_in": "r²SCAN", "starting_structure": "a measured one from the Crystallography Open Database"}, "values": {"mean_charges_e": {"Ba": 1.69, "Nb": 2.9, "Te": 2.35, "O": -1.21}, "charges_of_unlike_sites_e": {"Nb1": 2.95, "Nb2": 2.88, "Nb3": 2.88, "O1": -1.14, "O2": -1.25, "O3": -1.23, "O4": -1.27, "O5": -1.15, "O6": -1.2, "O7": -1.17, "O8": -1.27}, "mean_basin_volumes_Å3": {"Ba": 24.4, "Nb": 9.2, "Te": 17.3, "O": 14.9}}, "ground_state": {"method": "r²SCAN", "program": "our DFT code", "energy_above_hull_meV_per_atom": 0, "magnetic_order": "none"}, "run_times": {"this_property": ["Our DFT code, r²SCAN single point with Bader charges (31 atoms, 96 k-points): 20 s on 16 vCPUs (AMD EPYC)."]}}